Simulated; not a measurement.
{"formula": "MgSiP2", "space_group": "I-42d", "property": "thermal expansion", "method": {"name": "the quasi-harmonic approximation to first order (Grüneisen's relation), by finite displacements in r²SCAN", "program": "The DFT code for the forces and stresses, with our own scripts for the phonons and their sums", "known_error": "In our test of r²SCAN on 31 insulators without moments, mostly simple and all bonded in three dimensions, the mean coefficient near 300 K was typically 9% from the measured one, and nine in ten were within 20%, while the seven whose axes were compared, all uniaxial, were typically 1 × 10⁻⁶/K off along an axis and 4 at worst, which a crystal that expands more may exceed."}, "notes": ["The phonons are frozen waves at 3 special wavevectors, in supercells of up to 32 atoms, with the crystal pulled and pushed by up to 0.8%.", "The modes and the stiffness are kept as at 0 K, so above 300 K a real crystal's coefficient usually rises further than these do.", "The full quasi-harmonic approximation, which lets the crystal soften as it swells and here, as a simplification, takes each frequency as a straight line in the strain, tends to overshoot in insulators.", "The listed modes are at the volume of 0 K, and their Grüneisen parameters are for pressure from all sides. A single mode's is less sure than a group's, above all at a low frequency.", "Left out are defects, melting and other changes of phase, and any anharmonicity beyond the modes' shift with strain.", "A mean coefficient is over the directions, and at one temperature unless a range is named. The bulk moduli are Reuss's bound. Those at 0 and 300 K are the static lattice's at those temperatures' volumes, so they have only the softening that comes from swelling. The modes are grouped by frequency, and their Grüneisen parameters are weighted by heat capacity. Those, the thermal pressures and any compliances are at the volume of 0 K with zero-point motion, and the mean coefficient is the thermal pressure over three times the modulus there.", "Wavevectors q are in the reciprocal axes of the conventional cell.", "The remaining notes are on the crystal's structure and ground state.", "The gap in r²SCAN is typically 20 to 30% too narrow, by our tests."], "values": {"mean_linear_expansion_at_300_K_1e-6_per_K": 3.8, "expansion_by_axis_at_300_K_1e-6_per_K": {"a": 8.4, "b": 8.4, "c": -5.4}, "thermal_pressure_by_axis_at_300_K_MPa_per_K": {"a": 1.2, "b": 1.2, "c": 0.61}, "compliances_at_0_K_per_TPa": {"S11 + S12": 11.9, "S13": -8.83, "S33": 24.6}, "mean_linear_expansion_by_temperature_1e-6_per_K": {"100 K": -0.1, "200 K": 2.4, "300 K": 3.8, "400 K": 4.4, "500 K": 4.8, "700 K": 5.1, "1000 K": 5.2, "1300 K": 5.3}, "mean_linear_expansion_from_300_to_1000_K_1e-6_per_K": 4.9, "fully_quasi_harmonic_expansion_at_300_K_1e-6_per_K": 3.8, "mean_gruneisen_parameter_at_300_K": 0.53, "mean_frequency_by_third_of_the_modes_cm-1": {"lowest": 136, "middle": 300, "highest": 448}, "gruneisen_parameter_by_third_of_the_modes": {"lowest": -0.5, "middle": 1.1, "highest": 1.3}, "part_of_mean_expansion_by_third_of_the_modes_1e-6_per_K": {"lowest": -1.3, "middle": 2.6, "highest": 2.6}, "thermal_pressure_at_300_K_MPa_per_K": 0.87, "zero_point_swelling_percent_of_volume": 0.53, "volume_at_300_K_Å3_per_atom": 20.99, "density_at_300_K_g_per_cm3": 2.26, "static_bulk_modulus_GPa": 78, "bulk_modulus_at_0_K_GPa": 77, "bulk_modulus_at_300_K_GPa": 76, "heat_capacity_at_constant_pressure_at_300_K_J_per_K_mol_atoms": 20.8, "specific_heat_at_300_K_J_per_g_K": 0.727, "calculated_wavevectors": [{"at": "q = (1/4, 0, 1/4)", "percent_of_zone": 25.0, "modes_as_cm-1_and_gruneisen_parameter": [[58, -0.8], [71, -0.6], [125, 0.8], [128, -0.9], [138, -0.7], [166, -0.4], [176, 0.02], [196, -0.04], [205, -0.05], [254, 0.85], [297, 1.05], [305, 1.2], [317, 1.35], [329, 1.35], [347, 1.28], [353, 1.07], [360, 1.41], [385, 1.24], [443, 1.29], [457, 1.34], [462, 1.41], [469, 1.37], [481, 1.27], [510, 1.11]]}, {"at": "q = (1/4, 0, 3/4)", "percent_of_zone": 25.0, "modes_as_cm-1_and_gruneisen_parameter": [[84, -1.2], [113, -0.9], [115, -1.1], [134, -0.8], [146, -0.1], [155, -0.4], [170, -0.25], [177, -0.03], [195, 0.69], [248, 0.71], [291, 1.23], [308, 1.26], [315, 1.29], [322, 1.49], [347, 1.35], [353, 1.31], [371, 1.33], [388, 1.3], [455, 1.25], [464, 1.35], [471, 1.39], [474, 1.23], [489, 1.16], [493, 1.09]]}, {"at": "q = (1/2, 1/4, 1/4)", "percent_of_zone": 50.0, "modes_as_cm-1_and_gruneisen_parameter": [[91, -1.9], [104, -1.3], [119, -0.7], [131, -0.2], [141, -0.1], [153, -0.1], [163, 0.0], [192, -0.03], [231, 0.9], [265, 0.83], [282, 0.92], [298, 0.85], [315, 1.31], [326, 1.37], [342, 1.41], [348, 1.24], [378, 1.35], [381, 1.29], [448, 1.28], [458, 1.31], [470, 1.38], [474, 1.32], [482, 1.28], [493, 1.15]]}]}, "measured": ["Measured: density 2.29 g/cm³ (chalcopyrite, from lattice constants).", "Measured: density 2.3 g/cm³ (chalcopyrite, 298 K, X-ray).", "Measured: volume 20.65 Å³/atom (diffraction)."], "structure": {"cell": {"a": 5.722, "c": 10.192}, "sites": [["Mg", "4a", 0, 0, 0], ["Si", "4b", 0, 0, 0.5], ["P", "8d", 0.2927, 0.25, 0.125]], "relaxed_in": "r²SCAN", "starting_structure": "a calculated one from the Open Quantum Materials Database"}, "ground_state": {"method": "r²SCAN", "program": "dft", "energy_above_hull_meV_per_atom": 0, "magnetic_order": "none"}, "notes_on_the_results": {"notes": ["As a check, another set that samples the zone more coarsely (3 special wavevectors, in supercells of up to 32 atoms) gives a mean coefficient of 3.7 × 10⁻⁶/K and a mean Grüneisen parameter of 0.52. Along an axis the two sets' coefficients differ by up to 0.6 × 10⁻⁶/K. Both sets were chosen by the learned potentials PET-OMAD and PET-MAD, which give 2.3 and 3.7 × 10⁻⁶/K for the mean coefficient, on structures that the potentials relaxed and DFT didn't.", "In the coarser set of wavevectors, the Grüneisen parameters of the groups of modes differ by up to 0.05, and their mean frequencies by up to 1%.", "Modes with a negative Grüneisen parameter, which stiffen as the crystal swells, take 1.5 × 10⁻⁶/K from the mean coefficient, which is 28% of what the rest adds. In the coarser set that share is 29%. They lie at 109 cm⁻¹ on average, with 51% of their kinetic energy on P.", "In DFT the crystal has no imaginary mode at the wavevectors that were calculated for these numbers, near the volume that zero-point motion gives it. It is stable throughout the zone in the learned potentials PET-OMAD, PET-MAD and PET-OMat, on structures that the potentials relaxed and DFT didn't.", "A separate calculation of its harmonic spectrum, by frozen waves, found no imaginary mode at its own wavevectors."]}, "run_times": {"this_property": ["The learned potential PET-OMAD, relaxation, and quasi-harmonic phonons in supercells (8-atom unit cell): 2.5 min on 4 vCPUs (AMD EPYC).", "The learned potential PET-MAD, relaxation, and quasi-harmonic phonons in supercells (8-atom unit cell): 3.2 min on 4 vCPUs (AMD EPYC).", "The learned potential PET-OMat, relaxation, and quasi-harmonic phonons in supercells (8-atom unit cell): 2.5 min on 4 vCPUs (AMD EPYC).", "r²SCAN single point, 12 runs (8 atoms, 147 k-points): 7 to 10 s each on 4 vCPUs (AMD EPYC), summing to 1.7 min.", "r²SCAN single point, 292 runs (32 atoms): from 10 s (32 k-points) to 39 s (45 k-points) on 16 vCPUs (AMD EPYC), summing to 88 min.", "Together these used 24 vCPU-hours."]}}